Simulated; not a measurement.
{"film": "amorphous In–Ga–Zn oxide (In:Ga:Zn = 4:1:1)", "defect": "two H in an oxygen vacancy", "method": "Plane-wave PAW DFT in VASP 6.6.1, with the potentials In_d, Ga_d_GW, Zn, O and H, at 450 eV, in a periodic amorphous cell of about 72 metal atoms, made self-consistent at the one k-point (¼, ¼, ¼). Each run begins with a rough one in PBEsol, which in a charged cell gives a BRMIX warning, as it starts from neutral atoms. Every run is a single point at a structure that r²SCAN relaxed in our DFT code, in a cell that a learned potential had quenched. A defect's structure is a minimum from a search about one site. It needn't be the lowest there, nor its charge the stable one. The cell has one defect for about 100 O, and a uniform background cancels any charge. Its O are matched to the perfect film's by the least movement, which also names any vacant site, and a distance from the defect is from the nearest of that site and its H. r²SCAN and LAK are meta-GGAs, and HSE06 is a screened hybrid. A quadrupole coupling, as NMR sees it, is C_Q = eQV_zz/h, where V_zz is the largest principal value in size of the electric field gradient at the nucleus, with the atoms at rest and no spin. η is that tensor's asymmetry, from 0 to 1, and near 1 the sign of C_Q means little. Q is 2.85783 for ²H, −25.58 for ¹⁷O, 772 for ¹¹⁵In, 107 for ⁷¹Ga and 122 for ⁶⁷Zn, in mb (Pyykkö, Mol. Phys. 116, 1328, 2018), the last good to 8%. The cores are frozen, so their polarisation is left out. The atoms described are any H, any hydroxyl's O, the nearest metal to any H on metal and, where electrons are trapped, the nearby metal or pair of metals whose spheres gain most s electrons in r²SCAN. Beside an H, those must also match the metals that hold the electrons in our DFT code. If that leaves no O or no metal, the most changed one is added, which is that within 4 Å whose 1s level the defect moves most, up or down. In, Ga and Zn count as bonded to O within 2.65, 2.35 and 2.5 Å, and to H within 2.45, 2.2 and 2.25, and H to O within 1.3.", "film's_making": "The film is modelled by 7 cubic, periodic and stoichiometric cells of 174 atoms, with no surface and no hydrogen of their own. A learned potential cooled each from a melt, at 10 K/ps from 1,900 to 700 K, at no pressure. 1 more of this film's cells was dropped for beginning to crystallise. r²SCAN relaxed the cells to zero pressure, though a cube keeps a shear stress of about 1 GPa, and aged them: it put a vacancy (neutral, and +2) or a proton at each O, or a hydride beside each metal atom, relaxed, undid that and relaxed again, and kept any form that was over 0.04 eV lower with no O–O or metal–metal bond. A wider search can still find lower ones. A sputtered or ALD film isn't made so, and its structure may differ.", "known_errors": "Against PySCF's r²SCAN with all electrons in 11 small molecules, the gradients at In, Ga and Zn were on average 10 to 12% too small with the usual potentials, and 2 to 4% with semicore ones, which free the next s and p shells. With either they were about 4% too small at O, and 3% too large at H. In four cells of amorphous InGaZnO₄, semicore potentials raised In's by 10%, Ga's by 9% and Zn's by 4%. No value here is corrected for that. In five defects' cells with the usual potentials, a cutoff of 600 eV or four k-points moved an element's in r²SCAN by under 1% on average. No larger cell was tried, and no second code has repeated a film.", "lab_check": "Against seven measured couplings of Zn, Ga and O in crystalline oxides and hydroxides, r²SCAN's median miss was 20%, which misses our bar of 15%, LAK's 20% and HSE06's 18%. r²SCAN's were 20 to 26% too small at three Ga, 43% at the one Zn, and up to 17% too large at three O. With semicore potentials, which we tried afterwards, its median miss was 18%. We found none at In or H, or in a film.", "series": "Quadrupole couplings: pairs of H in oxygen vacancies in amorphous In–Ga–Zn oxide (In:Ga:Zn = 4:1:1)", "cell": {"name": "cell 6, site 86", "atoms_with_no_defect": "In48 Ga12 Zn12 O102", "side_Å": 13.17, "film's_density_g/cm³": 6.37}, "charge": "0", "hydrogen_is": "two H on metals", "metals_about_the_vacant_site_in_the_perfect_film": "In3Zn", "atoms_within_4_Å_of_the_defect_or_described_below,_by_their_numbers_in_this_cell,_xyz_in_Å": "the vacant site: -0.56 1.05 -0.28; H 173: 0.00 0.00 0.00; H 174: -1.20 1.71 -0.02; Zn 62: -0.96 -1.06 -0.81; In 46: -0.47 2.72 1.33; In 13: -1.16 2.53 -1.76; In 39: 1.66 0.37 -1.17; Ga 53: 1.62 0.13 1.86; O 162: 0.34 -0.87 -2.38; O 124: -3.34 2.38 -1.37; O 164: 2.07 1.52 0.54; O 73: -0.16 4.13 -0.26; O 110: 2.36 -1.11 0.48; O 161: 0.92 2.21 -2.28; O 144: -2.57 3.34 1.77; In 43: -3.88 1.97 0.77; O 101: -3.04 0.06 1.41; O 151: -0.94 -2.71 0.11; O 114: 0.43 1.36 2.66; O 146: 0.58 -1.29 2.69; O 159: -1.57 1.16 -3.25; O 128: -2.86 -0.92 -1.39; In 45: 0.73 -2.99 1.36; Ga 56: -3.97 -0.83 0.08; O 166: -1.86 4.33 -2.64; Zn 66: -0.19 0.19 -4.02; In 26: 1.48 4.12 -1.58; O 138: -0.13 4.02 2.98; O 148: 2.80 -1.61 -2.29", "nuclei": [{"nucleus": "²H of atom 173", "is": "an H on metal", "neighbours_(and_how_many_O_each_metal_has)": "Zn at 1.64 Å (3 O), In at 2.06 Å (6 O); nearest O at 2.56 and 2.63 Å; H at 2.09 Å", "C_Q_MHz": {"r²SCAN": 0.047, "LAK": 0.049, "HSE06": 0.049}, "η": {"r²SCAN": 0.5, "LAK": 0.49, "HSE06": 0.5}}, {"nucleus": "²H of atom 174", "is": "an H on metal", "neighbours_(and_how_many_O_each_metal_has)": "In at 1.84 Å (4 O), In at 1.93 Å (5 O); nearest O at 2.61 and 2.64 Å; H at 2.09 Å", "C_Q_MHz": {"r²SCAN": 0.047, "LAK": 0.049, "HSE06": 0.049}, "η": {"r²SCAN": 0.5, "LAK": 0.48, "HSE06": 0.5}}, {"nucleus": "¹⁷O of atom 73", "is": "the most changed O within 4 Å", "neighbours_(and_how_many_O_each_metal_has)": "Zn at 1.96 Å (4 O), In at 2.11 Å (5 O), In at 2.15 Å (4 O), In at 2.40 Å (5 O)", "from_the_defect_Å": 2.64, "in_the_perfect_film": "Zn at 2.00 Å (4 O), In at 2.14 Å (5 O), In at 2.15 Å (5 O), In at 2.36 Å (6 O)", "moved_from_there_Å": 0.12, "in_the_perfect_film_in_r²SCAN": {"C_Q_MHz": 2.87, "η": 0.66}, "C_Q_MHz": {"r²SCAN": 2.57, "LAK": 2.33, "HSE06": 2.72}, "η": {"r²SCAN": 0.6, "LAK": 0.58, "HSE06": 0.65}}, {"nucleus": "⁶⁷Zn of atom 62", "is": "the nearest metal to an H on metal", "neighbours": "O at 1.89, 1.99 and 2.05 Å; H at 1.64 Å; nearest metal In at 3.00 Å", "from_the_defect_Å": 1.64, "in_the_perfect_film": "O at 1.91, 2.02, 2.02 and 2.06 Å; nearest metal In at 3.04 Å", "moved_from_there_Å": 0.31, "in_the_perfect_film_in_r²SCAN": {"C_Q_MHz": -18.7, "η": 0.73}, "C_Q_MHz": {"r²SCAN": 20.0, "LAK": 20.4, "HSE06": 20.7}, "η": {"r²SCAN": 0.72, "LAK": 0.72, "HSE06": 0.74}}, {"nucleus": "¹¹⁵In of atom 46", "is": "the nearest metal to an H on metal", "neighbours": "O at 2.10, 2.12, 2.15 and 2.23 Å; H at 1.84 Å; nearest metal In at 3.17 Å", "from_the_defect_Å": 1.84, "in_the_perfect_film": "O at 2.10, 2.15, 2.16, 2.18 and 2.22 Å; nearest metal In at 3.18 Å", "moved_from_there_Å": 0.21, "in_the_perfect_film_in_r²SCAN": {"C_Q_MHz": 305, "η": 0.33}, "C_Q_MHz": {"r²SCAN": 306, "LAK": 304, "HSE06": 321}, "η": {"r²SCAN": 0.72, "LAK": 0.73, "HSE06": 0.72}}], "other_atoms_within_4_Å": {"columns": "the atom (and its neighbours), its distance from the defect in Å, C_Q in MHz in the perfect film in r²SCAN, the same here in r²SCAN, LAK and HSE06, and η here in r²SCAN", "rows": ["In 13 (5 O and 1 H, was 6 O) 1.93 95 64 62 72 0.59", "In 39 (6 O and 1 H, was 7 O) 2.06 -233 -178 -177 -187 0.97", "Ga 53 (5 O) 2.47 -17.7 20.2 20.3 20.6 0.15", "O 162 (InGaZn2) 2.56 -3.13 2.48 2.41 -2.51 0.92", "O 124 (In4) 2.61 -1.71 1.84 1.72 1.97 0.65", "O 164 (In2Ga) 2.63 3.17 3.03 2.77 3.22 0.46", "O 110 (In3GaZn, was In3Ga) 2.65 -2.33 -1.98 -1.88 -2.07 0.56", "O 161 (In4) 2.75 2.22 2.89 2.67 3.08 0.27", "O 144 (In3Ga) 2.77 3.44 3.07 2.81 3.28 0.12", "In 43 (5 O, was 6 O) 2.80 259 297 294 312 0.66", "O 101 (In2Ga) 2.85 3.77 3.98 3.76 4.09 0.29", "O 151 (InZn2) 2.87 5.21 4.45 4.04 4.69 0.42", "O 114 (In2Ga) 3.02 4.44 4.49 4.27 4.65 0.33", "O 146 (InGa2, was In2Ga2) 3.04 -3.58 5.17 4.81 5.40 0.81", "O 159 (In2Zn) 3.14 5.47 5.44 4.98 5.70 0.57", "O 128 (InGaZn) 3.22 4.26 5.07 4.77 5.27 0.42", "In 45 (6 O) 3.36 145 237 234 248 0.34", "Ga 56 (4 O) 3.76 21.9 21.5 21.4 22.2 0.53", "O 166 (In2Ga) 3.76 5.28 5.29 4.95 5.53 0.56", "Zn 66 (4 O) 3.86 -28.4 -26.8 -27.0 -28.3 0.63", "In 26 (5 O) 3.91 -164 167 165 174 0.87", "O 138 (In4) 3.93 2.34 2.22 2.11 2.34 0.58", "O 148 (In2Ga2) 3.96 3.60 -3.54 -3.46 -3.57 0.96"]}, "run_times": ["r²SCAN ground state, with core levels and field gradients, in VASP, 2 runs (174 to 175 atoms): 690 to 996 s each on 16 vCPUs (AMD EPYC, Intel Xeon).", "LAK ground state, with core levels and field gradients, in VASP (175 atoms): 1,162 s on 16 vCPUs (AMD EPYC).", "HSE06 ground state, with core levels and field gradients, in VASP (175 atoms): 3,120 s on 16 vCPUs (Intel Xeon)."]}